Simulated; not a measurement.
{"formula": "LaMg2CrN4", "space_group": "Pmn2_1", "property": "Bader charges", "method": {"name": "r²SCAN, with Bader's analysis of the density", "program": "our DFT code", "known_error": "In our tests on over 100 crystals, our DFT code's and VASP's mean charges of an element differed by 0.01 e in the median, and by about 0.3 e at most, in perchlorates, where our DFT code's match a calculation with all the electrons."}, "notes": ["Sites are numbered by element in the order of the structure's list, and are given only where an element's atoms differ by 0.05 e or more.", "A Bader charge is not an oxidation state: in a salt it's usually smaller, and in an alloy it also counts how the atoms share the space.", "Our own script averages the atoms' charges, and gives any maximum of the density on a bond between two like atoms of a non-metal or metalloid to those atoms.", "The remaining notes are on the crystal's structure and ground state.", "r²SCAN can choose the wrong magnetic order, or give one to a crystal that really has none."], "caution": "The crystal's structure or ground state is in some doubt; see the notes after the results.", "structure": {"cell": {"a": 7.091, "b": 5.782, "c": 5.413}, "sites": [["La", "2a", 0, 0.1503, 0], ["Mg", "4b", 0.2448, 0.3374, 0.4846], ["Cr", "2a", 0, 0.805, 0.4766], ["N", "2a", 0, 0.1183, 0.5187], ["N", "2a", 0, 0.766, 0.1504], ["N", "4b", 0.2047, 0.6733, 0.6063]], "relaxed_in": "r²SCAN", "starting_structure": "a calculated one from the Alexandria database"}, "values": {"mean_charges_e": {"La": 1.88, "Mg": 1.69, "Cr": 1.76, "N": -1.75}, "charges_of_unlike_sites_e": {"N1": -1.79, "N2": -1.71, "N3": -1.76}, "mean_basin_volumes_Å3": {"La": 20.7, "Mg": 5.4, "Cr": 8.1, "N": 17.8}}, "ground_state": {"method": "r²SCAN", "program": "our DFT code", "energy_above_hull_meV_per_atom": 80, "magnetic_order": "ferromagnetic"}, "notes_on_the_results": {"notes": ["The remaining notes are on the crystal's structure and ground state.", "Calculated moments can open a gap as narrow as this crystal's in one that is really a metal, as r²SCAN's do in TaSe₂, though a real gap may also be wider."]}, "run_times": {"this_property": ["Our DFT code, r²SCAN single point with Bader charges (16 atoms, 192 k-points, spin-polarised): 40 s on 16 vCPUs (AMD EPYC)."]}}